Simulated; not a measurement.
{"formula": "Li3Nb4O12", "space_group": "P1", "property": "electric field gradients and quadrupole couplings", "method": {"name": "r²SCAN", "program": "dft", "known_error": "In our tests on 74 crystals, none a known magnet or with a U, 83 quadrupole couplings lay typically 10% from the measured ones, but small ones can be far off, and in four salts with nearly degenerate d orbitals Fe's Mössbauer splittings were mostly 1.6 to 3 times too large."}, "notes": ["The gradients are for atoms at rest. Vzz is the tensor's principal value of largest size. A coupling is the size of eQVzz/h, for the isotope's tabulated quadrupole moment Q (Stone, IAEA, INDC(NDS)-0833, 2021). A site's number counts its element's sites in the structure's order.", "The gradients are those of the magnetic state, whose order, uneven filling of the orbitals or slight distortion can give a site a gradient or an asymmetry that the structure's symmetry forbids. Where it makes a site's atoms differ, the largest is given. An NQR line leaves out the hyperfine field of that order, which would split it.", "The remaining notes are on the crystal's structure and ground state.", "Where the moments lie on non-metals, the gap in r²SCAN can be far narrower than a hybrid functional's.", "r²SCAN can choose the wrong magnetic order, or give one to a crystal that really has none."], "caution": "Some of these results are doubtful; see the notes after them.", "structure": {"cell": {"a": 5.144, "b": 5.172, "c": 9.713, "alpha": 75.17, "beta": 75.68, "gamma": 60.6}, "sites": [["Li", "1a", 0, 0, 0], ["Li", "1a", 0.2586, 0.2603, 0.241], ["Li", "1a", 0.7342, 0.7717, 0.7417], ["Nb", "1a", 0.0666, 0.1506, 0.6737], ["Nb", "1a", 0.3401, 0.3747, 0.9182], ["Nb", "1a", 0.6148, 0.6181, 0.1674], ["Nb", "1a", 0.8782, 0.8715, 0.404], ["O", "1a", 0.0699, 0.4905, 0.5646], ["O", "1a", 0.0906, 0.7401, 0.82], ["O", "1a", 0.2409, 0.8649, 0.3079], ["O", "1a", 0.3356, 0.106, 0.8185], ["O", "1a", 0.3516, 0.5954, 0.0679], ["O", "1a", 0.4881, 0.89, 0.5723], ["O", "1a", 0.6012, 0.9837, 0.0635], ["O", "1a", 0.6086, 0.2311, 0.3081], ["O", "1a", 0.7254, 0.3588, 0.8178], ["O", "1a", 0.8619, 0.6031, 0.3103], ["O", "1a", 0.8645, 0.0648, 0.5705], ["O", "1a", 0.988, 0.3523, 0.066]], "relaxed_in": "r²SCAN", "starting_structure": "a calculated one from the Materials Project"}, "values": {"sites": {"Li1": {"Vzz_1e21_V_per_m2": 0.107, "asymmetry": 0.19, "isotope": "7Li", "quadrupole_coupling_size_MHz": 0.103, "highest_NQR_line_MHz": 0.052}, "Li2": {"Vzz_1e21_V_per_m2": 0.089, "asymmetry": 0.3, "isotope": "7Li", "quadrupole_coupling_size_MHz": 0.086, "highest_NQR_line_MHz": 0.044}, "Li3": {"Vzz_1e21_V_per_m2": -0.052, "asymmetry": 0.38, "isotope": "7Li", "quadrupole_coupling_size_MHz": 0.05, "highest_NQR_line_MHz": 0.026}, "Nb1": {"Vzz_1e21_V_per_m2": 4.54, "asymmetry": 0.75, "Vzz_axis": "at 72° to its shortest bond (to O)", "isotope": "93Nb", "quadrupole_coupling_size_MHz": 35.1, "highest_NQR_line_MHz": 5.58}, "Nb2": {"Vzz_1e21_V_per_m2": -2.6, "asymmetry": 0.8, "Vzz_axis": "at 48° to its shortest bond (to O)", "isotope": "93Nb", "quadrupole_coupling_size_MHz": 20.1, "highest_NQR_line_MHz": 3.18}, "Nb3": {"Vzz_1e21_V_per_m2": 3.55, "asymmetry": 0.55, "Vzz_axis": "at 68° to its shortest bond (to O)", "isotope": "93Nb", "quadrupole_coupling_size_MHz": 27.5, "highest_NQR_line_MHz": 4.46}, "Nb4": {"Vzz_1e21_V_per_m2": 4.96, "asymmetry": 0.34, "Vzz_axis": "towards a neighbouring O", "isotope": "93Nb", "quadrupole_coupling_size_MHz": 38.4, "highest_NQR_line_MHz": 6.34}, "O1": {"Vzz_1e21_V_per_m2": -2.81, "asymmetry": 0.83, "isotope": "17O", "quadrupole_coupling_size_MHz": 1.74, "highest_NQR_line_MHz": 0.474}, "O2": {"Vzz_1e21_V_per_m2": 1.29, "asymmetry": 0.51, "isotope": "17O", "quadrupole_coupling_size_MHz": 0.801, "highest_NQR_line_MHz": 0.23}, "O3": {"Vzz_1e21_V_per_m2": 2.02, "asymmetry": 0.51, "isotope": "17O", "quadrupole_coupling_size_MHz": 1.25, "highest_NQR_line_MHz": 0.359}, "O4": {"Vzz_1e21_V_per_m2": -2.72, "asymmetry": 0.61, "isotope": "17O", "quadrupole_coupling_size_MHz": 1.68, "highest_NQR_line_MHz": 0.475}, "O5": {"Vzz_1e21_V_per_m2": 2.0, "asymmetry": 0.52, "isotope": "17O", "quadrupole_coupling_size_MHz": 1.24, "highest_NQR_line_MHz": 0.355}, "O6": {"Vzz_1e21_V_per_m2": 21.3, "asymmetry": 0.4, "isotope": "17O", "quadrupole_coupling_size_MHz": 13.2, "highest_NQR_line_MHz": 3.85}, "O7": {"Vzz_1e21_V_per_m2": -1.67, "asymmetry": 0.68, "isotope": "17O", "quadrupole_coupling_size_MHz": 1.03, "highest_NQR_line_MHz": 0.288}, "O8": {"Vzz_1e21_V_per_m2": 1.98, "asymmetry": 0.59, "isotope": "17O", "quadrupole_coupling_size_MHz": 1.23, "highest_NQR_line_MHz": 0.347}, "O9": {"Vzz_1e21_V_per_m2": 1.97, "asymmetry": 0.37, "isotope": "17O", "quadrupole_coupling_size_MHz": 1.22, "highest_NQR_line_MHz": 0.357}, "O10": {"Vzz_1e21_V_per_m2": -2.58, "asymmetry": 0.57, "isotope": "17O", "quadrupole_coupling_size_MHz": 1.6, "highest_NQR_line_MHz": 0.454}, "O11": {"Vzz_1e21_V_per_m2": -3.23, "asymmetry": 0.55, "isotope": "17O", "quadrupole_coupling_size_MHz": 2.0, "highest_NQR_line_MHz": 0.57}, "O12": {"Vzz_1e21_V_per_m2": 2.06, "asymmetry": 0.84, "isotope": "17O", "quadrupole_coupling_size_MHz": 1.28, "highest_NQR_line_MHz": 0.347}}}, "ground_state": {"method": "r²SCAN", "program": "dft", "energy_above_hull_meV_per_atom": 87, "magnetic_order": "antiferromagnetic", "kind_of_order_is_decided_in_this_method": false}, "notes_on_the_results": {"notes": ["By Löwdin's projections, Nb1's d orbitals hold 3.05 electrons, and dxy + dx²−y² − (dxz + dyz)/2 − dz² is +0.08, with z along the axis of Vzz; Nb3's d orbitals hold 3.01 electrons, and dxy + dx²−y² − (dxz + dyz)/2 − dz² is +0.04, with z along the axis of Vzz; Nb4's d orbitals hold 3.01 electrons, and dxy + dx²−y² − (dxz + dyz)/2 − dz² is +0.01, with z along the axis of Vzz. These counts move charge from anions to cations, so they compare only between sites with like neighbours, and to about 0.03 electron. A positive imbalance makes Vzz more positive, but uneven p orbitals, which aren't counted, often outweigh it.", "Where the asymmetry is near 1, Vzz's sign and axis say little.", "The remaining notes are on the crystal's structure and ground state.", "The crystal's relaxation began in space group R3 with 19 atoms in the primitive cell, and didn't keep that symmetry.", "Against the structure on which the magnetic orders were first compared, the lowest one's relaxation strains the crystal by up to 1.3% and shifts atoms by up to 0.19 Å."]}, "run_times": {"this_property": ["r²SCAN single point with electric field gradients (38 atoms, 256 k-points, spin-polarised): 2.0 min on 16 vCPUs (AMD EPYC).", "r²SCAN single point (38 atoms, 256 k-points, spin-polarised): 3.2 min on 16 vCPUs (AMD EPYC).", "Together these used 83 vCPU-minutes."]}}